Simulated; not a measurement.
{"formula": "ZrOSe", "space_group": "P2_13", "property": "elastic stiffness", "method": {"name": "r²SCAN, from the stresses under strains of about 1% with the atoms relaxed, at 0 K", "program": "dft", "known_error": "In our tests of r²SCAN on semiconductors and insulators without moments, the bulk modulus was typically 6% from the measured one (167 crystals), and the shear modulus 4%, mostly too high (57)."}, "notes": ["The constants are the independent ones, in Voigt's notation.", "The first three moduli are a polycrystal's, as Hill's means of Reuss's and Voigt's bounds, and they give the sound speeds and the Debye temperature. The hydrostatic bulk modulus is a single crystal's, in the limit of zero pressure. The minimum conductivity is Cahill's estimate of what vibrations alone would carry in the same solid fully disordered, at high temperature, and isn't the crystal's.", "An elastically stable crystal can still have unstable vibrations.", "The remaining notes are on the crystal's structure and ground state.", "The gap in r²SCAN is typically 20 to 30% too narrow, by our tests."], "structure": {"cell": {"a": 5.845}, "sites": [["Zr", "4a", 0.0779, 0.0779, 0.0779], ["O", "4a", 0.6504, 0.6504, 0.6504], ["Se", "4a", 0.3413, 0.3413, 0.3413]], "relaxed_in": "r²SCAN", "starting_structure": "a calculated one from the Materials Project"}, "values": {"bulk_modulus_GPa": 133, "shear_modulus_GPa": 55.0, "young_modulus_GPa": 145, "poisson_ratio": 0.32, "elastically_stable": true, "elastic_constants_GPa": {"C11": 198, "C12": 101, "C44": 59.8}, "density_g_per_cm3": 6.19, "hydrostatic_bulk_modulus_GPa": 133, "bulk_modulus_bounds_GPa": [133, 133], "shear_modulus_bounds_GPa": [54.7, 55.2], "universal_anisotropy_index": 0.05, "bulk_over_shear_modulus": 2.43, "young_moduli_along_x_y_z_GPa": [130, 130, 130], "linear_compressibilities_along_x_y_z_per_TPa": [2.5, 2.5, 2.5], "longitudinal_sound_speed_km_per_s": 5.78, "transverse_sound_speed_km_per_s": 2.98, "mean_sound_speed_km_per_s": 3.34, "debye_temperature_K": 389, "minimum_lattice_thermal_conductivity_W_per_m_K": 1.0}, "ground_state": {"method": "r²SCAN", "program": "dft", "energy_above_hull_meV_per_atom": 34, "magnetic_order": "none"}, "notes_on_the_results": {"notes": ["The remaining notes are on the crystal's structure and ground state.", "An estimate puts this formula's other structure higher. It rests on a stored DFT result in the DFT code's r²SCAN+rVV10, shifted by a fit to the scale of the DFT code's r²SCAN. Only the shift depends on a structure that a learned potential relaxed."]}, "run_times": {"this_property": ["r²SCAN relaxation in a fixed cell for the elastic constants, 2 runs (12 atoms, 5×5×5 k-mesh, 5 steps): 3.3 to 4.2 min each on 4 vCPUs (AMD EPYC 7R43)."]}}